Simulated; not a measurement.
{"fragment": "CH3NCH2", "formula": "C2H5N", "face": "NiSi(010)", "about": "Part of a network of reactions for the thermal atomic layer deposition of NiSi on itself. The slab was cut from the crystal at rev-vdW-DF2's lattice (a = 5.156, b = 3.364, c = 5.600 Å), and is 6.7 Å thick, with its lowest 40% of atoms held and Ni and Si outermost. In rev-vdW-DF2 its surface energy is 16% above that of the lowest face that was tried, (111), at chemical potentials midway between those of the film's equilibria with its two neighbouring solids. In rev-vdW-DF2's tests of this slab with Cl, CO and an adatom, a finer k-mesh than the energies' moved an energy of adsorption by up to 0.01 eV (0.9%), a wider cell (where the site was the same) by 0.05 eV (3.9%), and more held layers by 0.03 eV (2.3%), where the percentages are of those energies' mean size. Large adsorbates in the wide cell also shift the top atoms sideways, by up to 0.5 Å, which those tests don't cover. ", "method": "Plane-wave PAW DFT. rev-vdW-DF2 made the structures and vibrations, from starts that learned potentials proposed, and r²SCAN+rVV10, optB88-vdW and RPBE are single points on those structures. optB88-vdW is close kin to rev-vdW-DF2, so their agreement shows little, and RPBE has no dispersion, so it binds large fragments too weakly. A star marks what is adsorbed. Each fragment is alone in its cell on a clean face, where a film that grows is crowded and rough. Energies are electronic, with no zero-point energy unless they say so. The slab is Ni40Si40, with its lowest 32 atoms held, in a cell of 1.16 nm² by 22.5 Å, with a dipole correction. Its k-mesh is 2×2 shifted for structures and 3×3 shifted for energies, which are extrapolated from a Gaussian smearing of 0.2 eV. Each energy had a search for lower electronic states. rev-vdW-DF2's also tested for a magnet, and the other methods have spin only where it found one. Free molecules and solids were relaxed in rev-vdW-DF2 too, in cells and meshes of their own, and each method has one cutoff for them and the slab. Atoms count as bonded within 1.22 times the sum of their covalent radii plus 0.1 Å, and hollows of different stacking aren't told apart. Wavenumbers are with the slab held still, so by the reduced mass the stretch of a bond to one of its atoms is too low, by up to about half where that atom is much the lighter.", "search": "The learned potential PET-MAD relaxed 112 starts, which were made by docking it at random sites. It then tried 64 changes to the lowest. Another learned potential relaxed 144 more starts. DFT relaxed 3 of the proposed structures.", "known_errors": ["Against 9 binding energies of H, O and small molecules on Ru, Rh and Ir, derived from measurements, the mean absolute error was 0.33 eV (29% of the mean size) in rev-vdW-DF2, 0.49 (43%) in r²SCAN+rVV10, 0.33 (29%) in optB88-vdW and 0.29 (25%) in RPBE. In rev-vdW-DF2, all of them were too strong. RPBE's error is mostly that of NH₃ and two alkanes, which it binds too weakly or not at all. In rev-vdW-DF2, 7 differences between them of over 0.2 eV (0.61 on average) were 25% off, and 100% had the right sign. So rev-vdW-DF2 missed our pass mark (0.2 eV and 25%, with differences under 50% off and 85% right in sign). Trends between faces are barely tested. No measured case had a halogen, a precursor or a large ligand, or was on Mo or a compound.", "A random 75 early fragments were searched again, about three times as hard and from another seed. In rev-vdW-DF2 that found a state over 0.1 eV lower (3% of a mean formation energy) in 6 of them, by at most 0.8 eV. The larger ones among them had had about 50 to 65 starts on PET-MAD, where later ones have 112."], "first_starts_that_became_something_else_on_PET-MAD": {"CH3NCH* + H*": 2}, "adsorption_energy_eV": {"reaction": "CH3NCH2(g) → CH3NCH2*", "rev-vdW-DF2": -2.44, "r²SCAN+rVV10": -2.83, "optB88-vdW": -2.42, "RPBE": -1.5, "range": "1.33 eV, 58% of their mean size (0.41 eV without RPBE)", "signs": "agree"}, "formation_energy_eV": {"reaction": "2 CH4(g) + NH3(g) → CH3NCH2* + 3 H2(g)", "rev-vdW-DF2": 0.67, "r²SCAN+rVV10": 0.66, "optB88-vdW": 0.63, "RPBE": 1.82, "range": "1.19 eV, 126% of their mean size (0.04 eV without RPBE)", "signs": "agree"}, "desorption": {"about": "Whole, by detailed balance with an ideal gas, assuming that every collision sticks with no barrier, on 15 sites a nm². It may react sooner. The adsorbate's atoms vibrate harmonically on a rigid slab, with imaginary modes and those under 50 cm⁻¹ raised to that, which understates the entropy of what is loosely bound.", "°C": [200, 300, 400], "rev-vdW-DF2_zero_point_change_on_adsorbing_eV": 0.08, "free_energy_of_adsorption_at_10_Pa_eV": {"rev-vdW-DF2": [-1.04, -0.76, -0.48], "r²SCAN+rVV10": [-1.42, -1.14, -0.87], "optB88-vdW": [-1.02, -0.74, -0.46], "RPBE": [-0.1, 0.18, 0.46]}, "log10_rate_constant_per_s": {"rev-vdW-DF2": [-7.0, -2.6, 0.4], "r²SCAN+rVV10": [-11.1, -6.0, -2.5], "optB88-vdW": [-6.7, -2.4, 0.6], "RPBE": [3.1, 5.7, 7.5], "range": [14.2, 11.7, 10.0], "range_without_RPBE": [4.4, 3.6, 3.1]}}, "in_rev-vdW-DF2": {"bonded": "C to 1 Si; N to 1 Ni and 1 Si", "bonds_to_the_slab_Å": {"C1–Si(s)": [1.93], "N4–Si(s)": [1.8], "N4–Ni(s)": [2.2]}, "own_bonds_Å": {"C1–H2": 1.11, "C1–H3": 1.11, "C1–N4": 1.47, "N4–C5": 1.47, "C5–H6": 1.1, "C5–H7": 1.1, "C5–H8": 1.1}, "bader_charge_e": -1.26, "bader_charges_e": {"C1": -0.32, "H2": 0.02, "H3": 0.02, "N4": -1.34, "C5": 0.31, "H6": 0.02, "H7": 0.01, "H8": 0.02}, "work_function_eV": {"clean": 5.01, "with_it": 4.46}, "d_band_centre_of_the_bonded_atoms_when_clean_eV": -1.77, "largest_move_of_a_slab_atom_Å": 0.14, "wavenumbers_cm-1": "99 167 205 238 306 330 443 622 712 931 1062 1092 1127 1172 1224 1387 1402 1425 1443 2877 2904 2923 2972 3003", "poses_and_their_eV_above_it_on_the_structures_mesh": [["C to 1 Si; N to 1 Ni and 1 Si", 0.0], ["C to 1 Si; N to 1 Si", 0.25]], "structure_Å": "C1 0.00 0.00 1.65; H2 0.35 0.89 2.20; H3 -0.77 -0.50 2.28; N4 1.13 -0.91 1.43; C5 1.70 -1.41 2.70; H6 2.52 -2.11 2.48; H7 0.93 -1.93 3.29; H8 2.10 -0.57 3.28; Si(s) -0.89 0.58 0.04; Si(s) 1.21 -1.92 -0.05; Ni(s) 2.67 -0.21 0.02"}, "run_times": ["a search for a fragment's poses with the learned potential PET-MAD (88 atoms): 576 s on 16 vCPUs (Intel Xeon).", "relaxations with a learned potential, and not DFT (88 atoms): 23 s on one shared H100.", "rev-vdW-DF2 relaxation of a slab, 4 runs (80 to 88 atoms): 40 to 177 s each on 16 vCPUs (AMD EPYC, Intel Xeon).", "rev-vdW-DF2 single point on a slab, with a search for lower electronic states, 3 runs (80 to 88 atoms): 25 to 288 s each on 16 vCPUs (AMD EPYC, Intel Xeon).", "r²SCAN+rVV10 single point on a slab, with a search for lower electronic states, 2 runs (80 to 88 atoms): 99 to 243 s each on 16 vCPUs (AMD EPYC, Intel Xeon).", "optB88-vdW single point on a slab, with a search for lower electronic states, 2 runs (80 to 88 atoms): 48 to 99 s each on 16 vCPUs (Intel Xeon).", "RPBE single point on a slab, with a search for lower electronic states, 2 runs (80 to 88 atoms): 28 to 68 s each on 16 vCPUs (AMD EPYC, Intel Xeon).", "rev-vdW-DF2 force constants of an adsorbate by finite differences in the DFT code, 2 runs (88 atoms): 432 to 479 s each on 16 vCPUs (AMD EPYC, Intel Xeon)."]}